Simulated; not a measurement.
{"formula": "Eu2Ir2GeC", "space_group": "Immm", "property": "relaxed structure and formation energy", "method": {"name": "r²SCAN", "program": "dft", "known_error": "On alloys and other crystals with few anions or none in our tests, it missed measured formation enthalpies by 0.05 eV per atom and volumes by 1.5% on average. Its competing phases and elements may have used any of our builds. Put on one zero, their energies agreed within 0.13 meV per atom in nine of ten, but about one magnetic run in fifty ended in another state."}, "notes": ["A learned potential took the relaxation's first steps, and DFT finished it. No distortion of lower symmetry was looked for, except any that an order of spins or orbitals brings, so the crystal may be unstable against one.", "The hull is built from a list of measured and predicted phases of these elements, in the same method. Most of those were relaxed by a learned potential and then loosely by DFT, which in a few left the potential's cell as it was.", "In our tests the cohesive energies of 22 transition metals missed by 0.4 eV per atom on average, and a compound carries its elements' errors in proportion.", "The states at the Fermi level are averaged over about 0.1 eV.", "Our list of phases has no other structure of this formula, so none was compared.", "r²SCAN puts Eu's filled 4f levels too high, which narrows the gap of a compound of divalent Eu or closes it, and its volume can be 5% too small. It also binds trivalent Eu too weakly, by about 0.6 eV for each Eu atom beyond its usual error, in our test against measurement.", "r²SCAN can choose the wrong magnetic order in a metal."], "structure": {"cell": {"a": 4.107, "b": 6.543, "c": 9.241}, "sites": [["Eu", "4i", 0, 0, 0.3091], ["Ir", "4g", 0, 0.2147, 0], ["Ge", "2b", 0, 0.5, 0.5], ["C", "2d", 0.5, 0, 0.5]], "relaxed_in": "r²SCAN", "before_relaxation": {"source": "a calculated one, made by putting other elements into a structure from the Materials Project or the Crystallography Open Database and relaxing it with the learned potential PET-OMat", "space_group": "Immm", "cell": {"a": 4.139, "b": 6.582, "c": 9.248}, "sites": [["Eu", "4i", 0, 0, 0.3105], ["Ir", "4g", 0, 0.2127, 0], ["Ge", "2b", 0, 0.5, 0.5], ["C", "2d", 0.5, 0, 0.5]]}}, "values": {"formation_energy_eV_per_atom": -0.646, "energy_above_hull_meV_per_atom": 0, "cohesive_energy_eV_per_atom": 5.66, "band_gap_eV": 0.0, "states_at_fermi_level_per_eV_per_atom": 0.59, "unenhanced_sommerfeld_coefficient_mJ_per_K2_per_mol_of_atoms": 1.38, "density_g_per_cm3": 10.34, "volume_Å3_per_atom": 20.7, "magnetic_order": "ferromagnetic", "kind_of_order_is_decided_in_this_method": true, "net_moment_μB_per_formula_unit": 13.92, "formation_energy_with_spin_orbit_eV_per_atom": -0.648, "band_gap_with_spin_orbit_eV": 0.0, "states_at_fermi_level_with_spin_orbit_per_eV_per_atom": null, "dimensions_of_bonding": 3, "is_polar": false, "nearest_neighbours_Å": {"Ir–C": 1.87, "Ir–Ge": 2.49, "Eu–C": 2.71}, "neighbours": {"Eu": "2 C at 2.71 Å (99° apart), 6 Ir (2 at 3.18 and 4 at 3.29 Å), 2 Ge at 3.52 Å and 1 Eu at 3.53 Å [2 more Ge at 3.72 Å]", "Ir": "1 C at 1.87 Å, 2 Ge at 2.49 Å, 1 Ir at 2.81 Å and 6 Eu (2 at 3.18 and 4 at 3.29 Å)", "Ge": "4 Ir at 2.49 Å and 4 Eu at 3.52 Å [4 more Eu at 3.72 Å]", "C": "2 Ir at 1.87 Å (180° apart) and 4 Eu at 2.71 Å [CIr₂Eu₄ octahedron, angles 81 to 99°]"}, "lowest_mixture_of_other_formulas": [{"formula": "Eu2Ir2Ge", "space_group": "C2/c", "share_of_atoms": 0.694, "formation_energy_eV_per_atom": -0.706, "structure_is_by_analogy": true}, {"formula": "EuC6", "space_group": "P6_3/mmc", "share_of_atoms": 0.194, "formation_energy_eV_per_atom": -0.109, "structure_is_from": "the Materials Project"}, {"formula": "EuIr2Ge2", "space_group": "I4/mmm", "share_of_atoms": 0.069, "formation_energy_eV_per_atom": -0.778, "structure_is_from": "the Materials Project"}, {"formula": "EuIr2", "space_group": "Fd-3m", "share_of_atoms": 0.042, "formation_energy_eV_per_atom": -0.584, "structure_is_from": "the Materials Project"}], "energy_above_that_mixture_meV_per_atom": -57}, "notes_on_the_results": {"notes": ["The values with spin–orbit coupling rest on a further run, with no atom moved and the spins started along c. All the others leave it out. The states vary steeply with energy near the Fermi level, so their average can be far from the density at that level itself.", "The formation energy is relative to distorted bcc Eu (antiferromagnetic in r²SCAN), fcc Ir, diamond Ge and graphite."]}, "run_times": {"relaxation_and_ground_state": ["The learned potential PET-OMat, first guess at the structure, which DFT may not use (6 atoms): 6 s on 4 vCPUs (AMD EPYC).", "r²SCAN single point, 9 runs (spin-polarised): from 10 s (6 atoms, 72 k-points) to 40 s (6 atoms, 720 k-points) on 4 vCPUs (Intel Xeon), summing to 3.6 min.", "r²SCAN single point, 9 runs (spin-polarised): from 8 s (12 atoms, 144 k-points, light settings) to 58 s (12 atoms, 384 k-points) on 16 vCPUs, summing to 3.3 min.", "r²SCAN relaxation, 4 runs (spin-polarised): from 8 s (6 atoms, 288 k-points, 5 steps) to 90 s (12 atoms, 384 k-points, 5 steps) on 16 vCPUs, summing to 2.5 min.", "r²SCAN single point with band energies (6 atoms, 768 k-points, bands at 286 k-points, spin-polarised): 27 s on 16 vCPUs (Intel Xeon).", "r²SCAN single point with density of states (6 atoms, 256 k-points, 2,048-point k-mesh for the density of states, spin-polarised): 17 s on 16 vCPUs (Intel Xeon).", "r²SCAN+SOC single point with density of states (6 atoms, 256 k-points, 2,048-point k-mesh for the density of states): 67 s on 16 vCPUs (Intel Xeon).", "Together these used 2.3 vCPU-hours."]}}